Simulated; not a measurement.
{"material": "amorphous As₂₇Ge₁₂Sb₅Se₅₆", "family": "chalcogenide glasses", "design": {"Ge": 12, "As": 27, "Sb": 5, "Si": 0, "Ga": 0, "chalcogens": {"Se": 100}}, "nominal_atomic_percent": {"As": 27, "Ge": 12, "Sb": 5, "Se": 56.0}, "method": "A learned potential (a NEP fitted to r²SCAN-D3) cooled 16 melts of about 400 atoms from 1400 K at 0.5 K/ps in LAMMPS. The melts were cooled under 0.1 GPa, which was then released. The densities and neighbours are the potential's, at 300 K, over the 16 that stayed amorphous. The mean coordination counts an atom's neighbours, which lie within 1.18 times the sum of the covalent radii. The neighbours are counted in the same way. The rest are means over small cells, which the potential quenched faster. r²SCAN-D3 in the DFT code relaxed the atoms without spin, in a cell whose volume the potential had set, and HSE06 was run on the result. A gap lies between a cell's highest filled and lowest empty levels at Γ. The gap without tail states leaves about four orbitals per hundred atoms out of each band. The formation energy is from the elements' crystals, with no correction. The quench is many orders of magnitude faster than any real melt's, and the glass has no hydrogen or pores, so a deposited film may be denser or lighter. This composition may crystallise or unmix when it is really melted. In tests r²SCAN-D3 lowered the potential's resting cells by 20 to 75 meV/atom, so the potential's structures are approximate.", "check_against_measurements": {"summary": "This method's density was compared with 44 bulk chalcogenide glasses. It was 5% low on average and 12% low at worst, and a change between any two was off by 4.4% (root mean square). Between like glasses of one series it did no better than keeping the volume of an atom constant. The error follows the composition, for a reason that is unchecked. Ge–As–Se glasses with at most 25% Ge and at least 60% Se were 6 to 10% too light and GeS₂ 12%, while selenides with 33 to 40% Ge were within 2%, glasses with Ga within about 3%, and tellurides 0 to 5% too light. The number density is the same quantity over the known mean mass, so it has the same errors. No deposited film was compared, and nor was any gap, formation energy or coordination number.", "properties": {"density": {"bar": "met", "least_change_taken_as_resolved": "13%"}, "number density": {"bar": "met", "least_change_taken_as_resolved": "13%"}}}, "density_g_per_cm3": {"mean": 4.266, "standard_error": 0.01}, "atoms_per_nm3": {"mean": 32.414, "standard_error": 0.074}, "mean_coordination": {"mean": 2.58, "standard_error": 0.003}, "formation_energy_ev_per_atom": {"mean": -0.091, "standard_error": 0.003}, "r2scan_gap_ev": {"mean": 1.066, "standard_error": 0.101}, "r2scan_gap_without_tail_states_ev": {"mean": 1.643, "standard_error": 0.046}, "hse06_gap_ev": {"mean": 1.494, "standard_error": 0.106}, "hse06_gap_without_tail_states_ev": {"mean": 2.125, "standard_error": 0.05}, "each_glass_density_g_per_cm3": [4.35, 4.266, 4.227, 4.279, 4.269, 4.284, 4.281, 4.229, 4.265, 4.228, 4.185, 4.285, 4.268, 4.269, 4.324, 4.245], "neighbours": {"As": {"As": {"number": 0.898, "distance_angstrom": 2.524}, "Ge": {"number": 0.099, "distance_angstrom": 2.48}, "Sb": {"number": 0.03, "distance_angstrom": 2.748}, "Se": {"number": 1.98, "distance_angstrom": 2.43}}, "Ge": {"As": {"number": 0.223, "distance_angstrom": 2.48}, "Ge": {"number": 0.003, "distance_angstrom": 2.736}, "Sb": {"number": 0.001, "distance_angstrom": 2.674}, "Se": {"number": 3.762, "distance_angstrom": 2.391}}, "Sb": {"As": {"number": 0.159, "distance_angstrom": 2.748}, "Ge": {"number": 0.003, "distance_angstrom": 2.674}, "Sb": {"number": 0.006, "distance_angstrom": 2.937}, "Se": {"number": 2.903, "distance_angstrom": 2.643}}, "Se": {"As": {"number": 0.955, "distance_angstrom": 2.43}, "Ge": {"number": 0.806, "distance_angstrom": 2.391}, "Sb": {"number": 0.259, "distance_angstrom": 2.643}, "Se": {"number": 0.008, "distance_angstrom": 2.357}}}, "small_cells": {"asked": 6, "relaxed": 6, "with_hse06": 6, "whose_relaxation_ended_early": 0, "with_crystalline_order": 0}, "run_times": ["a learned potential's quench at 0.5 K/ps in LAMMPS, 4 melts to a run, 4 runs (400 atoms): 8,102 to 8,425 s each on 4 vCPUs (AMD EPYC).", "a learned potential's quench of 6 small cells in LAMMPS (82 atoms): 215 s on 4 vCPUs (AMD EPYC).", "r²SCAN-D3 relaxation, 6 runs (80 to 82 atoms): 113 to 805 s each on 16 vCPUs (AMD EPYC, Intel Xeon).", "r²SCAN-D3 single point, 6 runs (80 to 82 atoms): 13 to 31 s each on 16 vCPUs (AMD EPYC, Intel Xeon).", "HSE06 single point, 6 runs (80 to 82 atoms): 32 to 91 s each on 16 vCPUs (AMD EPYC, Intel Xeon)."]}